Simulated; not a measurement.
{"formula": "YBi2O4Br", "space_group": "P4/mmm", "property": "orbital make-up of the electronic states", "method": {"name": "r²SCAN, with Löwdin's projections of the states", "program": "our DFT code", "known_error": "In our tests on 61 crystals, our DFT code and VASP agreed within 0.05 eV on a centre and 1 point on a share nine times in ten, but another choice of orbitals often changes a share by 10 to 60% of itself, and typically moves a centre by 0.1 eV, or by 0.3 for an early metal's d and 0.7 for a metal's p."}, "notes": ["Our DFT code projects the states on free atoms' orbitals, made orthogonal by Löwdin's method, and our own script averages over energy, so counts and shares are approximate.", "A shell's centre is the mean energy of the middle 80% of its filled states, over all its element's atoms, and its marks are the means around their 10% and 90% points. Its count includes its share of the bonds, so a formally empty shell has one too.", "What a shell has below the lowest energy that is counted, as in the 2s bands of N, O and F, is left out, so its count can be short.", "Energies are from the valence-band top, and states are counted down to −12 eV, or −17 for Bi 6s. A shell may have gaps between its marks, so its centre is a mean and needn't be a level. Weight in a distant band can pull a mark far out, and the centre too.", "The shares of the highest filled and the lowest empty state are means over any states that are degenerate with them. Those within 0.3 eV can differ, since a flatter band nearby can outweigh that state.", "The rest of the states lies in shells that aren't named, such as most elements' outer s, or in no orbital, as between the atoms. Most metals' empty p shells aren't projected on, so their neighbours' counts and shares take in part of that weight.", "The d shell of Y is wide enough to take in part of the neighbours' states, so its weight in the filled states can be too high.", "These states are calculated without spin–orbit coupling, which would split Bi 6p and Br 4p.", "The remaining notes are on the crystal's structure and ground state.", "The gap in r²SCAN is typically 20 to 30% too narrow, by our tests.", "With spin–orbit coupling a gap in r²SCAN is usually too narrow, so it needn't be nearer the real one than the gap without."], "structure": {"cell": {"a": 3.879, "c": 9.26}, "sites": [["Y", "1a", 0, 0, 0], ["Bi", "2h", 0.5, 0.5, 0.2679], ["O", "4i", 0, 0.5, 0.1488], ["Br", "1b", 0, 0, 0.5]], "relaxed_in": "r²SCAN", "starting_structure": "a measured one from the Crystallography Open Database"}, "values": {"filled_shells": {"Y 4d": {"electrons_per_atom": 1.1, "centre_eV": -3.0, "lower_mark_eV": -4.9, "upper_mark_eV": -1.2}, "Bi 6s": {"electrons_per_atom": 1.7, "centre_eV": -8.32, "lower_mark_eV": -10.1, "upper_mark_eV": -1.3}, "Bi 6p": {"electrons_per_atom": 1.4, "centre_eV": -3.49, "lower_mark_eV": -4.7, "upper_mark_eV": -1.4}, "O 2p": {"electrons_per_atom": 5.0, "centre_eV": -2.42, "lower_mark_eV": -4.9, "upper_mark_eV": -0.9}, "Br 4p": {"electrons_per_atom": 5.6, "centre_eV": -1.73, "lower_mark_eV": -3.5, "upper_mark_eV": -0.8}}, "shares_within_0.3_eV_of_the_valence_band_top_percent": {"O 2p": 53, "Br 4p": 25, "Bi 6s": 13, "Bi 6p": 7, "Y 4d": 1, "the rest": 1}, "shares_within_0.3_eV_of_the_conduction_band_bottom_percent": {"Bi 6p": 74, "Bi 6s": 3, "O 2p": 3, "Y 4d": 3, "Br 4p": 2, "the rest": 15}, "shares_of_the_highest_filled_state_percent": {"O 2p": 51, "Br 4p": 25, "Bi 6s": 15, "Bi 6p": 8, "Y 4d": 1, "the rest": 1}, "shares_of_the_lowest_empty_state_percent": {"Bi 6p": 77, "Bi 6s": 3, "Y 4d": 3, "O 2p": 1, "the rest": 16}}, "ground_state": {"method": "r²SCAN", "program": "our DFT code", "energy_above_hull_meV_per_atom": 0, "magnetic_order": "none"}, "run_times": {"this_property": ["Our DFT code, r²SCAN single point with density of states (8 atoms, 147 k-points, 1,176-point k-mesh for the density of states): 7 s on 16 vCPUs (AMD EPYC)."]}}